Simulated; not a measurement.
{"formula": "Na3AsSe4", "space_group": "I-43m", "property": "electric field gradients and quadrupole couplings", "method": {"name": "r²SCAN+rVV10", "program": "dft", "known_error": "In our tests on 74 crystals, 83 quadrupole couplings of various elements lay typically 10% from the measured ones, and within 25% four times in five, though small ones can be far off."}, "notes": ["The gradients are for atoms at rest. Vzz is the tensor's principal value of largest size. A coupling is the size of eQVzz/h, for the isotope's tabulated quadrupole moment Q (Stone, IAEA, INDC(NDS)-0833, 2021)."], "caution": "The crystal's structure or ground state is in some doubt; see the notes after the results.", "values": {"sites": {"Na": {"Vzz_1e21_V_per_m2": -0.72, "asymmetry": 0.0, "Vzz_axis": "along ⟨100⟩", "isotope": "23Na", "quadrupole_coupling_size_MHz": 1.82, "highest_NQR_line_MHz": 0.909}, "As": {"Vzz_1e21_V_per_m2": 0.0}, "Se": {"Vzz_1e21_V_per_m2": 52.0, "asymmetry": 0.0}}}, "structure": {"cell": {"a": 7.302}, "sites": [["Na", "6b", 0, 0.5, 0.5], ["As", "2a", 0, 0, 0], ["Se", "8c", 0.1846, 0.1846, 0.1846]], "relaxed_in": "r²SCAN+rVV10", "starting_structure": "a calculated one, made by putting other elements into a structure from the Materials Project or the Crystallography Open Database and relaxing it with the learned potential PET-OMat"}, "ground_state": {"method": "r²SCAN+rVV10", "program": "dft", "energy_above_hull_meV_per_atom": 0, "magnetic_order": "none"}, "notes_on_the_results": {"notes": ["Among the atoms of Na, Vzz lies along 3 different directions.", "The remaining notes are on the crystal's structure and ground state.", "At its size, the gap in r²SCAN+rVV10 is typically 20 to 40% too narrow, by our tests, and can be under half the real one."]}, "run_times": {"this_property": ["r²SCAN+rVV10 single point with electric field gradients (8 atoms, 6×6×6 k-mesh): 16 s on 4 vCPUs (Intel Xeon)."]}}